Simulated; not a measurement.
{"formula": "Mg8AgZn2", "space_group": "C2/m", "property": "Bader charges", "method": {"name": "r²SCAN, with Bader's analysis of the density", "program": "our DFT code", "known_error": "In our tests on over 100 crystals, our DFT code's and VASP's mean charges of an element differed by 0.01 e in the median, and by about 0.3 e at most, in perchlorates, where our DFT code's match a calculation with all the electrons."}, "notes": ["Sites are numbered by element in the order of the structure's list, and are given only where an element's atoms differ by 0.05 e or more.", "A Bader charge is not an oxidation state: in a salt it's usually smaller, and in an alloy it also counts how the atoms share the space.", "Our own script averages the atoms' charges, and gives any maximum of the density on a bond between two like atoms of a non-metal or metalloid to those atoms.", "Electrons between the atoms, as in an electride, count as an atom's unless the density has a maximum there."], "structure": {"cell": {"a": 15.332, "b": 4.604, "c": 6.806, "beta": 114.16}, "sites": [["Mg", "4i", 0.1041, 0, 0.4474], ["Mg", "4i", 0.1689, 0, 0.9287], ["Mg", "4i", 0.3185, 0, 0.7443], ["Mg", "4i", 0.4763, 0, 0.2357], ["Ag", "2a", 0, 0, 0], ["Zn", "4i", 0.3151, 0, 0.3303]], "relaxed_in": "r²SCAN", "starting_structure": "a calculated one from the Alexandria database"}, "values": {"mean_charges_e": {"Mg": 1.34, "Ag": -3.7, "Zn": -3.5}, "charges_of_unlike_sites_e": {"Mg1": 1.32, "Mg2": 1.38, "Mg3": 1.34, "Mg4": 1.3}, "mean_basin_volumes_Å3": {"Mg": 8.8, "Ag": 52.2, "Zn": 48.1}}, "ground_state": {"method": "r²SCAN", "program": "our DFT code", "energy_above_hull_meV_per_atom": 34, "magnetic_order": "none"}, "run_times": {"this_property": ["Our DFT code, r²SCAN single point with Bader charges (11 atoms, 432 k-points): 15 s on 16 vCPUs (AMD EPYC)."]}}